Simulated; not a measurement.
{"formula": "Cs2RuBr5Cl", "space_group": "I4mm", "property": "refractive index and optical absorption", "method": {"name": "r²SCAN+rVV10 by independent particles, moved to HSE06's gap, without excitons, local fields, phonons or spin–orbit coupling", "program": "dft", "known_error": "We have no test on magnets, and in our tests on 54 other crystals with direct gaps over 1.2 eV, it missed the refractive index measured below the gap by 3% on average."}, "notes": ["The onsets share the error of HSE06's gap. In our one test on a magnet of a 4d or 5d metal HSE06's gap was about 2 eV wider than the measured one, and in 44 magnetic insulators of 3d metals it missed by 0.7 eV on average.", "The remaining notes are on the crystal's structure and ground state.", "Without a U, the gap in r²SCAN+rVV10 of a compound with moments on an open d shell can be several times too narrow.", "r²SCAN+rVV10 can choose the wrong magnetic order, or give one to a crystal that really has none."], "caution": "Some of these results are doubtful; see the notes after them.", "values": {"refractive_index_at_long_wavelengths": 2.04, "electronic_permittivity": 4.16, "refractive_index_at_589_nm": 2.21, "refractive_index_at_589_nm_by_polarisation": {"across c": 2.18, "along c": 2.26}, "birefringence_at_long_wavelengths": 0.036, "birefringence_at_589_nm": 0.085, "abbe_number": null, "onset_of_direct_absorption_at_1_per_μm_eV": 2.62, "onset_above_band_gap_eV": 0.95, "onset_of_direct_absorption_at_10_per_μm_eV": 2.78, "direct_absorption_at_589_nm_per_μm": 0.005, "efficiency_of_an_ideal_solar_cell_0.5_μm_thick_by_direct_absorption_percent": 7.8}, "structure": {"cell": {"a": 7.527, "c": 10.282}, "sites": [["Cs", "4b", 0, 0.5, 0], ["Ru", "2a", 0, 0, 0.2492], ["Br", "2a", 0, 0, 0.4892], ["Br", "8c", 0.2362, 0.2362, 0.2499], ["Cl", "2a", 0, 0, 0.0234]], "relaxed_in": "r²SCAN+rVV10", "starting_structure": "a calculated one from the Alexandria database"}, "ground_state": {"method": "r²SCAN+rVV10", "program": "dft", "energy_above_hull_meV_per_atom": 3, "magnetic_order": "antiferromagnetic"}, "notes_on_the_results": {"notes": ["Every transition is moved up by 1.33 eV, which makes the least direct gap 1.71 eV, as in HSE06. The band gap in HSE06 is 1.67 eV, and without phonons nothing is absorbed between the two.", "The transition across r²SCAN+rVV10's least direct gap is forbidden or nearly so: its Kane energy 2|p|²/m is under 0.01 eV. The first transition at that point whose mean Kane energy is 1 eV or more lies 2.98 eV higher.", "Direct absorption that is under 1 per μm, but can still matter in a thick piece, begins at the least direct gap of 1.71 eV.", "Some polarisation reaches 1 per μm at 2.43 eV, and at 2.73 eV all of them do, a spread of 0.30 eV. By axis, it is first reached at 2.73 eV across c and 2.43 eV along c. In between, the strongest absorption falls back to 0.27 per μm, at 2.54 eV.", "Up to 9 eV, the mean ε₂, smoothed by 0.1 eV, has peaks of 3.3 at 3.0 eV, 3.5 at 4.8 eV, 3.3 at 6.1 eV and 3.1 at 6.6 eV.", "Light of 589 nm lies above the direct gap, so the index there is the real part of a complex one, which we haven't tested and which can change fast with the wavelength. The mean index rises by 0.2532 from 656 to 486 nm, for an Abbe number of 4.8, which doesn't count, since the crystal absorbs at or near those wavelengths.", "Sunlight (AM1.5G) offers 23.4 mA/cm² above the band gap of 1.67 eV, of which a film 500 nm thick on a mirror, with no reflection at its front, absorbs 6.4. With only the radiative loss of a perfect absorber with that gap, a film's efficiency would be 7.8%. That is as uncertain as the absorption near the edge.", "The shift exceeds the gap that it corrects, so the strength of the absorption near the edge is uncertain. Where that absorption is strong, the index is uncertain too, even at long wavelengths. In a magnet one shift for all transitions is crude, and those within an ion's own shell, which colour many such crystals, are missing.", "The remaining notes are on the crystal's structure and ground state.", "The ground state leaves out spin–orbit coupling, which is strong on Ru, and can change or remove the moments, and with them the order and any gap."]}, "run_times": {"this_property": ["HSE06 single point with band energies (18 atoms, 18 k-points, bands at 4 k-points, spin-polarised): 37 s on 16 vCPUs (AMD EPYC).", "r²SCAN+rVV10 single point with independent-particle optics (18 atoms, 64 k-points, 187 bands, k·p interpolation between the k-points, spin-polarised): 42 s on 16 vCPUs (AMD EPYC).", "r²SCAN+rVV10 single point with independent-particle optics (18 atoms, 64 k-points, 1 k-point for the optics, 34 empty bands, spin-polarised): 46 s on 16 vCPUs (Intel Xeon).", "Together these used 33 vCPU-minutes."]}}